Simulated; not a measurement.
{"formula": "LiCoGaF6", "space_group": "P4_2nm", "property": "refractive index and optical absorption", "method": {"name": "r²SCAN+U by independent particles, moved to HSE06's gap, without excitons, local fields, phonons or spin–orbit coupling", "program": "dft", "known_error": "We have no test on magnets, and in our tests on 54 other crystals with direct gaps over 1.2 eV, it missed the refractive index measured below the gap by 3% on average."}, "notes": ["In a magnet one shift for all transitions is crude, and those within an ion's own shell, which colour many such crystals, are missing.", "The onsets share the error of HSE06's gap. In our tests on 44 magnetic insulators of 3d metals, HSE06 missed the measured gap, mostly an edge of absorption, by 0.7 eV on average, and was usually too wide.", "The remaining notes are on the crystal's structure and ground state.", "In our tests on five chlorides and bromides, the gap in r²SCAN with a U was up to 1.5 eV too narrow. We have tested no fluoride, whose gap may be several eV too narrow.", "r²SCAN+U can choose the wrong magnetic order, or give one to a crystal that really has none."], "caution": "Some of these results are doubtful; see the notes after them.", "structure": {"cell": {"a": 4.622, "c": 9.08}, "sites": [["Li", "2a", 0, 0, 0], ["Co", "2a", 0, 0, 0.3296], ["Ga", "2a", 0, 0, 0.6647], ["F", "4c", 0.1932, 0.1932, 0.5087], ["F", "4c", 0.1912, 0.1912, 0.8224], ["F", "4c", 0.2096, 0.2096, 0.1626]], "relaxed_in": "r²SCAN+U (U = 2.3 eV on Co)", "starting_structure": "a calculated one from the Alexandria database"}, "values": {"refractive_index_at_long_wavelengths": 1.48, "electronic_permittivity": 2.19, "refractive_index_at_589_nm": 1.49, "refractive_index_at_589_nm_by_polarisation": {"across c": 1.48, "along c": 1.5}, "birefringence_at_long_wavelengths": 0.023, "birefringence_at_589_nm": 0.023, "abbe_number": 87, "onset_of_direct_absorption_at_1_per_μm_eV": 7.19, "onset_above_band_gap_eV": 1.9, "onset_of_direct_absorption_at_10_per_μm_eV": 7.99, "direct_absorption_at_589_nm_per_μm": 0, "efficiency_of_an_ideal_solar_cell_0.5_μm_thick_by_direct_absorption_percent": 0.0}, "ground_state": {"method": "r²SCAN+U", "program": "dft", "energy_above_hull_meV_per_atom": 0, "magnetic_order": "antiferromagnetic", "kind_of_order_is_decided_in_this_method": false}, "notes_on_the_results": {"notes": ["Every transition is moved up by 1.18 eV, which makes the least direct gap 5.30 eV, as in HSE06. That is also its band gap, to within 0.02 eV.", "The transition across r²SCAN+U's least direct gap is forbidden or nearly so: its Kane energy 2|p|²/m is under 0.01 eV. No transition at that point up to 3.0 eV higher has a mean Kane energy of 1 eV.", "Direct absorption that is under 1 per μm, but can still matter in a thick piece, begins at the least direct gap of 5.30 eV.", "Some polarisation reaches 1 per μm at 6.31 eV, but from 6.69 to 7.18 eV none does, and only at 7.21 eV do they all. By axis, it is first reached at 7.19 eV across c and 6.31 eV along c. In between, the strongest absorption falls back to 0.16 per μm, at 6.50 eV.", "Up to 12 eV, the mean ε₂, smoothed by 0.1 eV, has peaks of 1.3 at 9.4 eV and 1.4 at 10.5 eV.", "A weaker band lies below the main absorption, and the onset at 1 per μm may be either's.", "The remaining notes are on the crystal's structure and ground state.", "The magnetic order is undecided, since the lowest states are too close to rank with confidence."]}, "run_times": {"this_property": ["HSE06 single point with band energies (36 atoms, 12 k-points, bands at 4 k-points, spin-polarised): 1.8 min on 16 vCPUs (Intel Xeon).", "r²SCAN+U single point with independent-particle optics (36 atoms, 96 k-points, 262 bands, k·p interpolation between the k-points, spin-polarised): 6.0 min on 16 vCPUs (Intel Xeon).", "r²SCAN+U single point with independent-particle optics (36 atoms, 96 k-points, 1 k-point for the optics, 77 empty bands, spin-polarised): 4.4 min on 16 vCPUs (Intel Xeon).", "Together these used 3.2 vCPU-hours."]}}